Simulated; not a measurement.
{"formula": "BaMoO4", "space_group": "I4_1/amd", "property": "Seebeck coefficient against doping and temperature", "of": {"carriers": "electrons"}, "method": {"name": "Boltzmann equation at a constant relaxation time, on r²SCAN's bands with spin–orbit coupling", "program": "The DFT code and BoltzTraP2 26.3.1", "known_error": "In our only tests with gaps over 1 eV in r²SCAN, on three oxides and TiCoSb, whose gaps reach 2.2 eV, it fell short of all 14 measured coefficients, typically by a third."}, "notes": ["BoltzTraP2 interpolated the bands from 90 k-points that symmetry leaves distinct, and misses further points near the edges by about 1 meV.", "Each mass is that of one parabolic band with as many electrons and the same conductivity or Seebeck coefficient.", "The values without an axis are for grains of all orientations side by side.", "While one sign of carrier conducts, the coefficient depends on how the relaxation time changes with energy, and not on its length. The second set of values has scattering in proportion to the density of states, which in doped crystals missed measurements by more, nearly always falling short, and sometimes had the wrong sign.", "The highest power factor is sought among the dopings of 10¹⁷ to 10²¹ per cm³ that give the coefficient the carriers' own sign, and leave the Fermi level within 0.5 eV of the gap.", "Doping only moves the Fermi level in the static crystal's bands, which is crude at 10²¹ per cm³. Phonon drag and polarons are left out, and whether the crystal can be so doped or so heated isn't calculated.", "The remaining notes are on the crystal's structure and ground state.", "In a wide-gap oxide of Ti, V, Nb, Ta, Mo or W, the gap in r²SCAN is typically 0 to 15% below the measured edge of absorption, by our tests."], "caution": "The crystal's structure or ground state is in some doubt; see the notes after the results.", "values": {"net_doping_per_cm3": [1e+18, 1e+19, 1e+20, 1e+21], "seebeck_coefficient_microvolt_per_K": {"300 K": [-509, -313, -136, -35], "600 K": [-601, -403, -213, -68], "900 K": [-654, -456, -262, -95]}, "seebeck_coefficient_with_scattering_by_density_of_states_microvolt_per_K": {"300 K": [-456, -262, -96, -9], "600 K": [-546, -348, -161, -23], "900 K": [-596, -398, -205, -40]}, "seebeck_coefficient_by_axis_microvolt_per_K": {"a": {"300 K": [-509, -313, -136, -35], "600 K": [-601, -403, -213, -68], "900 K": [-654, -456, -262, -96]}, "c": {"300 K": [-509, -313, -136, -35], "600 K": [-601, -403, -213, -68], "900 K": [-654, -456, -262, -94]}}, "conductivity_over_relaxation_time_1e18_per_ohm_m_s": {"300 K": [0.024, 0.24, 2.3, 18], "600 K": [0.022, 0.22, 2.1, 17], "900 K": [0.02, 0.2, 1.9, 15]}, "conductivity_over_relaxation_time_by_axis_1e18_per_ohm_m_s": {"a": {"300 K": [0.024, 0.24, 2.3, 18], "600 K": [0.022, 0.22, 2.1, 17], "900 K": [0.02, 0.2, 1.9, 15]}, "c": {"300 K": [0.024, 0.24, 2.3, 18], "600 K": [0.022, 0.22, 2.1, 17], "900 K": [0.02, 0.2, 1.9, 15]}}, "fermi_level_above_the_conduction_band_bottom_eV": {"300 K": [-0.09, -0.03, 0.06, 0.28], "600 K": [-0.23, -0.11, 0.02, 0.26], "900 K": [-0.4, -0.22, -0.03, 0.24]}, "conductivity_mass_in_electron_masses": {"300 K": [1.2, 1.2, 1.2, 1.6], "600 K": [1.3, 1.3, 1.3, 1.7], "900 K": [1.4, 1.4, 1.5, 1.9]}, "seebeck_mass_in_electron_masses": {"300 K": [1.1, 1.1, 1.1, 1.2], "600 K": [1.1, 1.1, 1.2, 1.2], "900 K": [1.2, 1.2, 1.2, 1.1]}, "highest_power_factor_over_relaxation_time_1e10_W_per_m_K2_s": {"300 K": 4.2, "600 K": 11, "900 K": 17}, "doping_at_that_power_factor_per_cm3": {"300 K": 1e+20, "600 K": 3e+20, "900 K": 4e+20}, "seebeck_coefficient_at_that_power_factor_microvolt_per_K": {"300 K": -136, "600 K": -146, "900 K": -158}, "gap_of_these_bands_eV": 4.36}, "structure": {"origin_choice": 2, "cell": {"a": 8.018, "c": 7.14}, "sites": [["Ba", "4a", 0, 0.75, 0.125], ["Mo", "4b", 0, 0.25, 0.375], ["O", "16h", 0, 0.076, 0.2227]], "relaxed_in": "r²SCAN", "starting_structure": "a calculated one from the Open Quantum Materials Database"}, "ground_state": {"method": "r²SCAN", "program": "dft", "energy_above_hull_meV_per_atom": 35, "magnetic_order": "none"}, "notes_on_the_results": {"notes": ["The bands have a gap of 4.36 eV, against a gap of 4.36 eV without spin–orbit coupling.", "Within 0.3 eV of their bottom, the conduction bands have minima at Γ (one valley).", "The remaining notes are on the crystal's structure and ground state.", "The crystal lies 35 meV per atom above another structure of this formula, a measured one (COD 2300459) in space group I4_1/a."]}, "run_times": {"this_property": ["r²SCAN+SOC single point with band energies, 2 runs (12 atoms, 45 k-points): 8 s (bands at 27 k-points) and 27 s (bands at 99 k-points) on 16 vCPUs (AMD EPYC).", "BoltzTraP2, band interpolation and Boltzmann transport (12 atoms, 16 bands, 90 irreducible k-points): 6 s on 4 vCPUs (AMD EPYC).", "BoltzTraP2, band interpolation and search for valleys (12 atoms, 16 bands, 90 irreducible k-points): 3 s on 4 vCPUs (AMD EPYC).", "Together these used 9.9 vCPU-minutes."]}}